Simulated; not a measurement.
{"formula": "C20H13IO2S", "space_group": "P-1", "property": "Bader charges", "method": {"name": "r²SCAN+rVV10, with Bader's analysis of the density", "program": "our DFT code", "known_error": "In our tests on over 100 crystals, our DFT code's and VASP's mean charges of an element differed by 0.01 e in the median, and by about 0.3 e at most, in perchlorates, where our DFT code's match a calculation with all the electrons."}, "notes": ["Sites are numbered by element in the order of the structure's list, and are given only where an element's atoms differ by 0.05 e or more.", "A Bader charge is not an oxidation state: in a salt it's usually smaller, and in an alloy it also counts how the atoms share the space.", "Our own script averages the atoms' charges, and gives any maximum of the density on a bond between two like atoms of a non-metal or metalloid to those atoms.", "The values leave out spin–orbit coupling.", "The remaining notes are on the crystal's structure and ground state.", "In a crystal of molecules, the gap in r²SCAN+rVV10 was typically 35 to 45% narrower than by G₀W₀ in our tests."], "structure": {"cell": {"a": 9.258, "b": 9.704, "c": 10.223, "alpha": 115.68, "beta": 93.61, "gamma": 99.32}, "sites": [["C", "2i", 0.0215, 0.2192, 0.142], ["C", "2i", 0.0428, 0.2322, 0.0141], ["C", "2i", 0.0726, 0.8263, 0.1019], ["C", "2i", 0.0883, 0.323, 0.5418], ["C", "2i", 0.117, 0.849, 0.8438], ["C", "2i", 0.1346, 0.1828, 0.4725], ["C", "2i", 0.1215, 0.4108, 0.6934], ["C", "2i", 0.21, 0.8962, 0.0873], ["C", "2i", 0.2141, 0.1291, 0.5553], ["C", "2i", 0.2009, 0.3575, 0.7758], ["C", "2i", 0.2339, 0.9066, 0.9583], ["C", "2i", 0.2459, 0.2166, 0.7084], ["C", "2i", 0.2628, 0.9831, 0.4836], ["C", "2i", 0.3047, 0.7613, 0.4704], ["C", "2i", 0.3116, 0.9101, 0.3512], ["C", "2i", 0.3139, 0.6388, 0.5031], ["C", "2i", 0.3391, 0.7638, 0.3397], ["C", "2i", 0.3602, 0.5122, 0.3977], ["C", "2i", 0.3875, 0.6374, 0.2354], ["C", "2i", 0.3969, 0.5137, 0.2673], ["H", "2i", 0.0247, 0.3629, 0.4774], ["H", "2i", 0.0549, 0.8173, 0.2019], ["H", "2i", 0.1139, 0.2635, 0.2302], ["H", "2i", 0.1047, 0.1117, 0.3549], ["H", "2i", 0.0857, 0.5204, 0.7479], ["H", "2i", 0.1506, 0.2858, 0.004], ["H", "2i", 0.1354, 0.8603, 0.7449], ["H", "2i", 0.2283, 0.4276, 0.8937], ["H", "2i", 0.2874, 0.6411, 0.6057], ["H", "2i", 0.3084, 0.1746, 0.7716], ["H", "2i", 0.3416, 0.9595, 0.9464], ["H", "2i", 0.3687, 0.4126, 0.4175], ["H", "2i", 0.4173, 0.6369, 0.1346], ["O", "2i", 0.2583, 0.8938, 0.5568], ["O", "2i", 0.4967, 0.9517, 0.1783], ["S", "2i", 0.3592, 0.9995, 0.2379], ["I", "2i", 0.468, 0.3203, 0.1117]], "relaxed_in": "r²SCAN+rVV10", "starting_structure": "a measured one from the Crystallography Open Database"}, "values": {"mean_charges_e": {"C": 0.0, "H": 0.07, "O": -1.24, "S": 1.39, "I": 0.15}, "charges_of_unlike_sites_e": {"C1": -0.05, "C2": -0.02, "C3": -0.03, "C4": -0.03, "C5": -0.04, "C6": -0.04, "C7": -0.04, "C8": -0.22, "C9": 0.01, "C10": -0.03, "C11": -0.03, "C12": -0.03, "C13": 0.47, "C14": 0.45, "C15": -0.18, "C16": 0.01, "C17": 0.01, "C18": 0.0, "C19": 0.03, "C20": -0.27, "H1": 0.04, "H2": 0.07, "H3": 0.05, "H4": 0.05, "H5": 0.07, "H6": 0.06, "H7": 0.07, "H8": 0.05, "H9": 0.09, "H10": 0.1, "H11": 0.11, "H12": 0.08, "H13": 0.09, "O1": -1.15, "O2": -1.33}, "mean_basin_volumes_Å3": {"C": 11.1, "H": 6.4, "O": 15.5, "S": 16.4, "I": 41.9}}, "ground_state": {"method": "r²SCAN+rVV10", "program": "our DFT code", "energy_above_hull_meV_per_atom": 244, "magnetic_order": "none"}, "notes_on_the_results": {"notes": ["The basins leave out 2% of the cell, where the density is under 0.001 electrons per bohr³."]}, "run_times": {"this_property": ["Our DFT code, r²SCAN+rVV10 single point with Bader charges (74 atoms, 60 k-points): 35 s on 16 vCPUs (AMD EPYC)."]}}